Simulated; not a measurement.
{"material": "amorphous Hf₀.₉Y₀.₁O₁.₁₉N₀.₅₁ on 4H-SiC", "family": "amorphous insulators on GaN and silicon carbide", "design": {"channel": "4H-SiC", "host": "Hf", "guest": "Y", "share": 0.1, "nitrogen": 0.3}, "what": "one periodic stack of amorphous Hf₀.₉Y₀.₁O₁.₁₉N₀.₅₁ and 4H-SiC(0001), with two interfaces", "formula": "Hf33Y4C120H24N22O51Si120", "method": "Quenched from the melt with the learned potential PET-MAD, and partly relaxed in r²SCAN with the channel's inner planes held. The barriers use this stack's line-up, HSE06 edges for the channel, and dielectric-dependent PBE0 edges for the vibrating glass. The channel is two mirrored halves, whose backs are capped with hydrogen and face each other across a gap.", "check_against_measurements": {"summary": "Barriers for holes were compared with 18 photoemission values from three groups, mostly of simple oxides on GaN. A change of insulator within one group's values was 0.63 eV off, against 1.03 eV for predicting no change, but among the metal oxides alone it was hardly better than predicting no change. Barriers for electrons failed the same check (1.6 eV off, no better than no change), and oxynitrides, the interface's own dipole and the other properties are unchecked.", "properties": {"barrier for holes": {"bar": "missed, with an error in a change of 0.63 eV, where 0.5 was allowed and predicting no change gives 1.03", "least_change_taken_as_resolved": "0.65 eV"}}, "failed": {"barrier for electrons": "an error in a change of 1.63 eV, against a bar of 0.50 and 1.60 for predicting no change"}}, "known_limit": "Against 12 measured cases on GaN and SiC, ten of this method's conduction edges were within about 0.8 eV, as often high as low. MgO's was about 3 eV too low, and that of an oxide of Al and Ti 1.5 eV too high. So a change in the barrier for electrons between insulators was no better than predicting none.", "caveats": ["By our own rule, a cell is partly crystallised if its cations' strongest Bragg peak is over half a perfect crystal's. Glassy ones have 0.15 to 0.4 of it, and some lie between.", "The hybrid's gaps of these glasses can miss those of real films by about 2 eV either way. Silica's is 9.9 eV against a measured 8.9 (Afanas'ev and Stesmans, 2000), and MgO's barriers on GaN are 2.3 eV for holes and 0.1 for electrons, against a measured 1.2 and 2.8 (Supardan and colleagues, 2019)."], "against_photoemission": "This very pair wasn't compared. In the check's HfO₂ on 4H-SiC, the insulator's conduction edge over the channel's valence edge is 0.23 eV above one group's measured value, and the barrier for holes is 0.57 eV above one group's measured value. Nitrogen moves the valence edge, and this design may miss by another amount.", "quench_ps": 13.8, "partly_crystallised": false, "strongest_bragg_peak_of_the_cations": 0.33, "barriers_ev": {"electrons": 0.424, "holes": 0.761}, "r2scan_gap_at_one_k_point_ev": 1.94, "largest_force_left_ev_angstrom": 0.104, "structure_from_learned_potential": {"lattice_angstrom": [[9.228, 5.328, 0.0], [-9.228, 5.328, 0.0], [0.0, 0.0, 43.934]], "sites_fractional": [["Si", 0.9972, 0.5048, 0.6234], ["Si", 0.1639, 0.8379, 0.6244], ["Si", 0.9958, 0.0045, 0.624], ["Si", 0.1645, 0.3412, 0.6243], ["Si", 0.333, 0.6727, 0.6235], ["Si", 0.3284, 0.1684, 0.6246], ["Si", 0.494, 0.5043, 0.6228], ["Si", 0.6656, 0.8401, 0.6244], ["Si", 0.4967, 0.007, 0.6239], ["Si", 0.6643, 0.3436, 0.6229], ["Si", 0.8311, 0.6742, 0.6222], ["Si", 0.8314, 0.1732, 0.6243], ["C", 0.165, 0.6723, 0.6101], ["C", 0.3298, 0.0032, 0.6098], ["C", 0.1637, 0.1709, 0.6104], ["C", 0.3301, 0.5047, 0.6087], ["C", 0.4996, 0.841, 0.6101], ["C", 0.4947, 0.336, 0.6098], ["C", 0.6629, 0.6711, 0.6094], ["C", 0.8319, 0.0059, 0.6096], ["C", 0.6644, 0.1737, 0.6101], ["C", 0.8314, 0.5067, 0.6091], ["C", 0.9992, 0.8396, 0.6096], ["C", 0.9973, 0.3376, 0.6093], ["Si", 0.1664, 0.6677, 0.5667], ["Si", 0.3325, 0.0003, 0.5666], ["Si", 0.166, 0.1673, 0.5669], ["Si", 0.3325, 0.5005, 0.5662], ["Si", 0.5002, 0.8349, 0.5667], ["Si", 0.4987, 0.3333, 0.5665], ["Si", 0.6658, 0.6675, 0.5664], ["Si", 0.8334, 0.0012, 0.5666], ["Si", 0.6664, 0.1678, 0.5666], ["Si", 0.833, 0.5009, 0.5662], ["Si", 0.0002, 0.8347, 0.5664], ["Si", 0.9996, 0.3337, 0.5665], ["C", 0.1667, 0.5, 0.5522], ["C", 0.3333, 0.8333, 0.5522], ["C", 0.1667, 1.0, 0.5522], ["C", 0.3333, 0.3333, 0.5522], ["C", 0.5, 0.6667, 0.5522], ["C", 0.5, 0.1667, 0.5522], ["C", 0.6667, 0.5, 0.5522], ["C", 0.8333, 0.8333, 0.5522], ["C", 0.6667, 1.0, 0.5522], ["C", 0.8333, 0.3333, 0.5522], ["C", 0.0, 0.6667, 0.5522], ["C", 0.0, 0.1667, 0.5522], ["Si", 0.1667, 0.5, 0.5091], ["Si", 0.3333, 0.8333, 0.5091], ["Si", 0.1667, 1.0, 0.5091], ["Si", 0.3333, 0.3333, 0.5091], ["Si", 0.5, 0.6667, 0.5091], ["Si", 0.5, 0.1667, 0.5091], ["Si", 0.6667, 0.5, 0.5091], ["Si", 0.8333, 0.8333, 0.5091], ["Si", 0.6667, 1.0, 0.5091], ["Si", 0.8333, 0.3333, 0.5091], ["Si", 0.0, 0.6667, 0.5091], ["Si", 0.0, 0.1667, 0.5091], ["C", 0.1667, 0.6667, 0.4948], ["C", 0.3333, 0.0, 0.4948], ["C", 0.1667, 0.1667, 0.4948], ["C", 0.3333, 0.5, 0.4948], ["C", 0.5, 0.8333, 0.4948], ["C", 0.5, 0.3333, 0.4948], ["C", 0.6667, 0.6667, 0.4948], ["C", 0.8333, 0.0, 0.4948], ["C", 0.6667, 0.1667, 0.4948], ["C", 0.8333, 0.5, 0.4948], ["C", 0.0, 0.8333, 0.4948], ["C", 0.0, 0.3333, 0.4948], ["Si", 0.1667, 0.6667, 0.4518], ["Si", 0.3333, 0.0, 0.4518], ["Si", 0.1667, 0.1667, 0.4518], ["Si", 0.3333, 0.5, 0.4518], ["Si", 0.5, 0.8333, 0.4518], ["Si", 0.5, 0.3333, 0.4518], ["Si", 0.6667, 0.6667, 0.4518], ["Si", 0.8333, 0.0, 0.4518], ["Si", 0.6667, 0.1667, 0.4518], ["Si", 0.8333, 0.5, 0.4518], ["Si", 0.0, 0.8333, 0.4518], ["Si", 0.0, 0.3333, 0.4518], ["C", 1.0, 0.5, 0.4376], ["C", 0.1667, 0.8333, 0.4376], ["C", 0.0, 0.0, 0.4376], ["C", 0.1667, 0.3333, 0.4376], ["C", 0.3333, 0.6667, 0.4376], ["C", 0.3333, 0.1667, 0.4376], ["C", 0.5, 0.5, 0.4376], ["C", 0.6667, 0.8333, 0.4376], ["C", 0.5, 1.0, 0.4376], ["C", 0.6667, 0.3333, 0.4376], ["C", 0.8333, 0.6667, 0.4376], ["C", 0.8333, 0.1667, 0.4376], ["Si", 1.0, 0.5, 0.3945], ["Si", 0.1667, 0.8333, 0.3945], ["Si", 0.0, 0.0, 0.3945], ["Si", 0.1667, 0.3333, 0.3945], ["Si", 0.3333, 0.6667, 0.3945], ["Si", 0.3333, 0.1667, 0.3945], ["Si", 0.5, 0.5, 0.3945], ["Si", 0.6667, 0.8333, 0.3945], ["Si", 0.5, 1.0, 0.3945], ["Si", 0.6667, 0.3333, 0.3945], ["Si", 0.8333, 0.6667, 0.3945], ["Si", 0.8333, 0.1667, 0.3945], ["C", 0.1667, 0.6667, 0.3802], ["C", 0.3333, 0.0, 0.3802], ["C", 0.1667, 0.1667, 0.3802], ["C", 0.3333, 0.5, 0.3802], ["C", 0.5, 0.8333, 0.3802], ["C", 0.5, 0.3333, 0.3802], ["C", 0.6667, 0.6667, 0.3802], ["C", 0.8333, 0.0, 0.3802], ["C", 0.6667, 0.1667, 0.3802], ["C", 0.8333, 0.5, 0.3802], ["C", 0.0, 0.8333, 0.3802], ["C", 0.0, 0.3333, 0.3802], ["H", 0.1667, 0.6667, 0.3558], ["H", 0.3333, 0.0, 0.3558], ["H", 0.1667, 0.1667, 0.3558], ["H", 0.3333, 0.5, 0.3558], ["H", 0.5, 0.8333, 0.3558], ["H", 0.5, 0.3333, 0.3558], ["H", 0.6667, 0.6667, 0.3558], ["H", 0.8333, 0.0, 0.3558], ["H", 0.6667, 0.1667, 0.3558], ["H", 0.8333, 0.5, 0.3558], ["H", 0.0, 0.8333, 0.3558], ["H", 0.0, 0.3333, 0.3558], ["Si", 0.0022, 0.5, 0.9997], ["Si", 0.1701, 0.8313, 0.9985], ["Si", 0.0043, 0.9993, 0.9977], ["Si", 0.17, 0.3335, 0.9988], ["Si", 0.3343, 0.6633, 0.9979], ["Si", 0.3387, 0.1681, 0.9985], ["Si", 0.5011, 0.4985, 0.0006], ["Si", 0.6689, 0.8339, 0.0079], ["Si", 0.5056, 0.0011, 0.9991], ["Si", 0.6705, 0.3315, 0.9993], ["Si", 0.8394, 0.6646, 0.9999], ["Si", 0.8362, 0.1722, 0.9983], ["C", 0.1698, 0.6662, 0.0136], ["C", 0.3361, 0.9996, 0.0129], ["C", 0.1699, 0.1662, 0.013], ["C", 0.3355, 0.4996, 0.0138], ["C", 0.5001, 0.8311, 0.0139], ["C", 0.5032, 0.3336, 0.0141], ["C", 0.6699, 0.6662, 0.0139], ["C", 0.837, 0.003, 0.0131], ["C", 0.6701, 0.1657, 0.0142], ["C", 0.8361, 0.4985, 0.0146], ["C", 0.0044, 0.834, 0.0133], ["C", 0.0032, 0.334, 0.0137], ["Si", 0.1669, 0.6664, 0.0568], ["Si", 0.3335, 0.0003, 0.0566], ["Si", 0.1677, 0.1665, 0.0565], ["Si", 0.3328, 0.4994, 0.057], ["Si", 0.499, 0.8329, 0.0578], ["Si", 0.4998, 0.3327, 0.0571], ["Si", 0.6671, 0.6658, 0.0581], ["Si", 0.8347, 0.0017, 0.0576], ["Si", 0.6676, 0.1669, 0.057], ["Si", 0.8342, 0.4996, 0.0572], ["Si", 0.0018, 0.8339, 0.0567], ["Si", 0.0003, 0.3336, 0.0569], ["C", 0.1667, 0.5, 0.0715], ["C", 0.3333, 0.8333, 0.0715], ["C", 0.1667, 1.0, 0.0715], ["C", 0.3333, 0.3333, 0.0715], ["C", 0.5, 0.6667, 0.0715], ["C", 0.5, 0.1667, 0.0715], ["C", 0.6667, 0.5, 0.0715], ["C", 0.8333, 0.8333, 0.0715], ["C", 0.6667, 1.0, 0.0715], ["C", 0.8333, 0.3333, 0.0715], ["C", 0.0, 0.6667, 0.0715], ["C", 0.0, 0.1667, 0.0715], ["Si", 0.1667, 0.5, 0.1146], ["Si", 0.3333, 0.8333, 0.1146], ["Si", 0.1667, 1.0, 0.1146], ["Si", 0.3333, 0.3333, 0.1146], ["Si", 0.5, 0.6667, 0.1146], ["Si", 0.5, 0.1667, 0.1146], ["Si", 0.6667, 0.5, 0.1146], ["Si", 0.8333, 0.8333, 0.1146], ["Si", 0.6667, 1.0, 0.1146], ["Si", 0.8333, 0.3333, 0.1146], ["Si", 0.0, 0.6667, 0.1146], ["Si", 0.0, 0.1667, 0.1146], ["C", 0.1667, 0.6667, 0.129], ["C", 0.3333, 0.0, 0.129], ["C", 0.1667, 0.1667, 0.129], ["C", 0.3333, 0.5, 0.129], ["C", 0.5, 0.8333, 0.129], ["C", 0.5, 0.3333, 0.129], ["C", 0.6667, 0.6667, 0.129], ["C", 0.8333, 0.0, 0.129], ["C", 0.6667, 0.1667, 0.129], ["C", 0.8333, 0.5, 0.129], ["C", 0.0, 0.8333, 0.129], ["C", 0.0, 0.3333, 0.129], ["Si", 0.1667, 0.6667, 0.1719], ["Si", 0.3333, 0.0, 0.1719], ["Si", 0.1667, 0.1667, 0.1719], ["Si", 0.3333, 0.5, 0.1719], ["Si", 0.5, 0.8333, 0.1719], ["Si", 0.5, 0.3333, 0.1719], ["Si", 0.6667, 0.6667, 0.1719], ["Si", 0.8333, 0.0, 0.1719], ["Si", 0.6667, 0.1667, 0.1719], ["Si", 0.8333, 0.5, 0.1719], ["Si", 0.0, 0.8333, 0.1719], ["Si", 0.0, 0.3333, 0.1719], ["C", 1.0, 0.5, 0.1861], ["C", 0.1667, 0.8333, 0.1861], ["C", 0.0, 0.0, 0.1861], ["C", 0.1667, 0.3333, 0.1861], ["C", 0.3333, 0.6667, 0.1861], ["C", 0.3333, 0.1667, 0.1861], ["C", 0.5, 0.5, 0.1861], ["C", 0.6667, 0.8333, 0.1861], ["C", 0.5, 1.0, 0.1861], ["C", 0.6667, 0.3333, 0.1861], ["C", 0.8333, 0.6667, 0.1861], ["C", 0.8333, 0.1667, 0.1861], ["Si", 1.0, 0.5, 0.2292], ["Si", 0.1667, 0.8333, 0.2292], ["Si", 0.0, 0.0, 0.2292], ["Si", 0.1667, 0.3333, 0.2292], ["Si", 0.3333, 0.6667, 0.2292], ["Si", 0.3333, 0.1667, 0.2292], ["Si", 0.5, 0.5, 0.2292], ["Si", 0.6667, 0.8333, 0.2292], ["Si", 0.5, 1.0, 0.2292], ["Si", 0.6667, 0.3333, 0.2292], ["Si", 0.8333, 0.6667, 0.2292], ["Si", 0.8333, 0.1667, 0.2292], ["C", 0.1667, 0.6667, 0.2436], ["C", 0.3333, 0.0, 0.2436], ["C", 0.1667, 0.1667, 0.2436], ["C", 0.3333, 0.5, 0.2436], ["C", 0.5, 0.8333, 0.2436], ["C", 0.5, 0.3333, 0.2436], ["C", 0.6667, 0.6667, 0.2436], ["C", 0.8333, 0.0, 0.2436], ["C", 0.6667, 0.1667, 0.2436], ["C", 0.8333, 0.5, 0.2436], ["C", 0.0, 0.8333, 0.2436], ["C", 0.0, 0.3333, 0.2436], ["H", 0.1667, 0.6667, 0.2679], ["H", 0.3333, 0.0, 0.2679], ["H", 0.1667, 0.1667, 0.2679], ["H", 0.3333, 0.5, 0.2679], ["H", 0.5, 0.8333, 0.2679], ["H", 0.5, 0.3333, 0.2679], ["H", 0.6667, 0.6667, 0.2679], ["H", 0.8333, 0.0, 0.2679], ["H", 0.6667, 0.1667, 0.2679], ["H", 0.8333, 0.5, 0.2679], ["H", 0.0, 0.8333, 0.2679], ["H", 0.0, 0.3333, 0.2679], ["O", 0.9102, 0.6367, 0.715], ["Y", 0.6616, 0.5414, 0.692], ["Hf", 0.5361, 0.3581, 0.935], ["Hf", 0.1699, 0.6526, 0.9327], ["Hf", 0.9892, 0.8185, 0.6921], ["Hf", 0.6755, 0.8879, 0.8809], ["N", 0.9927, 0.0014, 0.959], ["Hf", 0.442, 0.3073, 0.7487], ["O", 0.1755, 0.8218, 0.9602], ["O", 0.611, 0.5791, 0.8024], ["O", 0.8152, 0.8589, 0.7775], ["Hf", 0.0053, 0.3686, 0.6902], ["Y", 0.3654, 0.0013, 0.9324], ["O", 0.7201, 0.4841, 0.9112], ["O", 0.5279, 0.7826, 0.8427], ["N", 0.8239, 0.1753, 0.6638], ["N", 0.8331, 0.9126, 0.8404], ["O", 0.2465, 0.5775, 0.7784], ["N", 0.1753, 0.5161, 0.716], ["O", 0.1663, 0.3298, 0.9614], ["Hf", 0.8427, 0.4935, 0.7502], ["O", 0.5047, 0.5008, 0.9628], ["N", 0.4978, 0.1722, 0.7207], ["N", 0.093, 0.9856, 0.7902], ["O", 0.6656, 0.0381, 0.7164], ["N", 0.1673, 0.3498, 0.6636], ["N", 0.9989, 0.1731, 0.7165], ["O", 0.7652, 0.0839, 0.7776], ["N", 0.0139, 0.5348, 0.899], ["O", 0.316, 0.1545, 0.6623], ["Hf", 0.9982, 0.0146, 0.7519], ["O", 0.8348, 0.6865, 0.6598], ["O", 0.6623, 0.3581, 0.661], ["Hf", 0.8315, 0.3951, 0.9269], ["O", 0.8379, 0.66, 0.9636], ["O", 0.9914, 0.5003, 0.6602], ["Hf", 0.6028, 0.1576, 0.8666], ["O", 0.5382, 0.6511, 0.717], ["N", 0.2174, 0.1086, 0.8471], ["N", 0.6282, 0.7432, 0.9125], ["O", 0.5092, 0.9926, 0.9627], ["O", 0.5267, 0.9491, 0.8896], ["O", 0.8161, 0.3338, 0.7167], ["Hf", 0.3515, 0.5439, 0.6913], ["O", 0.2255, 0.8181, 0.8989], ["Hf", 0.6254, 0.1299, 0.755], ["Hf", 0.9988, 0.6943, 0.8738], ["O", 0.9896, 0.9994, 0.6626], ["N", 0.2383, 0.616, 0.8357], ["Hf", 0.3406, 0.7976, 0.8631], ["O", 0.3399, 0.4076, 0.7778], ["O", 0.8446, 0.8588, 0.7183], ["N", 0.57, 0.3118, 0.8459], ["O", 0.4891, 0.5051, 0.6603], ["O", 0.369, 0.1855, 0.7877], ["O", 0.2032, 0.7934, 0.7781], ["Hf", 0.9277, 0.8062, 0.8126], ["O", 0.4132, 0.986, 0.8409], ["O", 0.3017, 0.6172, 0.898], ["Hf", 0.3278, 0.9956, 0.6963], ["O", 0.3562, 0.1757, 0.9607], ["Y", 0.849, 0.805, 0.9302], ["Hf", 0.0186, 0.0526, 0.8676], ["N", 0.3338, 0.658, 0.9592], ["Hf", 0.2769, 0.9764, 0.8067], ["Hf", 0.6442, 0.6772, 0.7586], ["Hf", 0.3906, 0.2923, 0.8676], ["Hf", 0.3596, 0.7781, 0.7568], ["Hf", 0.659, 0.1978, 0.6869], ["O", 0.0271, 0.2276, 0.8355], ["O", 0.7672, 0.2418, 0.8955], ["Hf", 0.7128, 0.4696, 0.8183], ["O", 0.0039, 0.5045, 0.9615], ["N", 0.3162, 0.3459, 0.7193], ["Hf", 0.1677, 0.3907, 0.7516], ["O", 0.0493, 0.2056, 0.7778], ["O", 0.4647, 0.188, 0.9015], ["O", 0.9827, 0.4151, 0.7717], ["O", 0.8229, 0.6322, 0.8477], ["O", 0.6786, 0.8522, 0.6613], ["N", 0.674, 0.3277, 0.9612], ["N", 0.8941, 0.6247, 0.7871], ["Hf", 0.2107, 0.2262, 0.8096], ["O", 0.9943, 0.8655, 0.8905], ["O", 0.4909, 0.0273, 0.6618], ["Hf", 0.6849, 0.9158, 0.8095], ["Hf", 0.4362, 0.5941, 0.9276], ["O", 0.1602, 0.8482, 0.6629], ["Hf", 0.8929, 0.2546, 0.8067], ["Hf", 0.1731, 0.1895, 0.6911], ["O", 0.916, 0.4309, 0.8296], ["Hf", 0.0051, 0.1695, 0.937], ["O", 0.863, 0.018, 0.9026], ["O", 0.3474, 0.8448, 0.7161], ["O", 0.4586, 0.9834, 0.7769], ["Y", 0.1288, 0.4274, 0.8689], ["O", 0.3432, 0.6737, 0.66], ["O", 0.6994, 0.3117, 0.7807], ["Hf", 0.0862, 0.6087, 0.8043], ["O", 0.7147, 0.1035, 0.8341], ["N", 0.6413, 0.4848, 0.7424], ["N", 0.3285, 0.4053, 0.8397], ["N", 0.1468, 0.9968, 0.7171], ["Hf", 0.3986, 0.5842, 0.8129], ["N", 0.1097, 0.7859, 0.8344], ["O", 0.4156, 0.416, 0.9056], ["Hf", 0.8033, 0.0023, 0.6922], ["N", 0.5268, 0.7601, 0.7786], ["O", 0.1148, 0.2368, 0.8953], ["O", 0.8529, 0.189, 0.9606]]}, "structure_after_r2scan": {"lattice_angstrom": [[9.228, 5.328, 0.0], [-9.228, 5.328, 0.0], [0.0, 0.0, 43.934]], "sites_fractional": [["Si", 0.9985, 0.5024, 0.6235], ["Si", 0.1641, 0.8343, 0.6245], ["Si", 0.9962, 0.001, 0.6242], ["Si", 0.1661, 0.3385, 0.6248], ["Si", 0.3338, 0.6698, 0.6236], ["Si", 0.3294, 0.1652, 0.6246], ["Si", 0.4956, 0.5015, 0.6228], ["Si", 0.6661, 0.8372, 0.6244], ["Si", 0.4969, 0.0033, 0.624], ["Si", 0.6646, 0.3393, 0.623], ["Si", 0.8309, 0.6702, 0.6227], ["Si", 0.8328, 0.1703, 0.6247], ["C", 0.1658, 0.6696, 0.61], ["C", 0.3301, 0.0001, 0.6098], ["C", 0.1643, 0.1683, 0.6107], ["C", 0.3314, 0.5023, 0.6088], ["C", 0.5001, 0.8382, 0.61], ["C", 0.4957, 0.3334, 0.6098], ["C", 0.6639, 0.6688, 0.6095], ["C", 0.8325, 0.0031, 0.6097], ["C", 0.6651, 0.1704, 0.6102], ["C", 0.832, 0.5036, 0.6093], ["C", 0.9991, 0.8361, 0.6098], ["C", 0.9987, 0.3355, 0.6095], ["Si", 0.1666, 0.6672, 0.5668], ["Si", 0.3325, 0.9996, 0.5667], ["Si", 0.166, 0.1669, 0.567], ["Si", 0.3326, 0.5, 0.5664], ["Si", 0.5002, 0.8343, 0.5668], ["Si", 0.4988, 0.3328, 0.5666], ["Si", 0.666, 0.6671, 0.5665], ["Si", 0.8335, 0.0008, 0.5667], ["Si", 0.6666, 0.1672, 0.5668], ["Si", 0.8331, 0.5004, 0.5664], ["Si", 0.0001, 0.834, 0.5666], ["Si", 0.9999, 0.3333, 0.5667], ["C", 0.1667, 0.5, 0.5522], ["C", 0.3333, 0.8333, 0.5522], ["C", 0.1667, 1.0, 0.5522], ["C", 0.3333, 0.3333, 0.5522], ["C", 0.5, 0.6667, 0.5522], ["C", 0.5, 0.1667, 0.5522], ["C", 0.6667, 0.5, 0.5522], ["C", 0.8333, 0.8333, 0.5522], ["C", 0.6667, 1.0, 0.5522], ["C", 0.8333, 0.3333, 0.5522], ["C", 0.0, 0.6667, 0.5522], ["C", 0.0, 0.1667, 0.5522], ["Si", 0.1667, 0.5, 0.5091], ["Si", 0.3333, 0.8333, 0.5091], ["Si", 0.1667, 1.0, 0.5091], ["Si", 0.3333, 0.3333, 0.5091], ["Si", 0.5, 0.6667, 0.5091], ["Si", 0.5, 0.1667, 0.5091], ["Si", 0.6667, 0.5, 0.5091], ["Si", 0.8333, 0.8333, 0.5091], ["Si", 0.6667, 1.0, 0.5091], ["Si", 0.8333, 0.3333, 0.5091], ["Si", 0.0, 0.6667, 0.5091], ["Si", 0.0, 0.1667, 0.5091], ["C", 0.1667, 0.6667, 0.4948], ["C", 0.3333, 0.0, 0.4948], ["C", 0.1667, 0.1667, 0.4948], ["C", 0.3333, 0.5, 0.4948], ["C", 0.5, 0.8333, 0.4948], ["C", 0.5, 0.3333, 0.4948], ["C", 0.6667, 0.6667, 0.4948], ["C", 0.8333, 0.0, 0.4948], ["C", 0.6667, 0.1667, 0.4948], ["C", 0.8333, 0.5, 0.4948], ["C", 0.0, 0.8333, 0.4948], ["C", 0.0, 0.3333, 0.4948], ["Si", 0.1667, 0.6667, 0.4518], ["Si", 0.3333, 0.0, 0.4518], ["Si", 0.1667, 0.1667, 0.4518], ["Si", 0.3333, 0.5, 0.4518], ["Si", 0.5, 0.8333, 0.4518], ["Si", 0.5, 0.3333, 0.4518], ["Si", 0.6667, 0.6667, 0.4518], ["Si", 0.8333, 0.0, 0.4518], ["Si", 0.6667, 0.1667, 0.4518], ["Si", 0.8333, 0.5, 0.4518], ["Si", 0.0, 0.8333, 0.4518], ["Si", 0.0, 0.3333, 0.4518], ["C", 1.0, 0.5, 0.4376], ["C", 0.1667, 0.8333, 0.4376], ["C", 0.0, 0.0, 0.4376], ["C", 0.1667, 0.3333, 0.4376], ["C", 0.3333, 0.6667, 0.4376], ["C", 0.3333, 0.1667, 0.4376], ["C", 0.5, 0.5, 0.4376], ["C", 0.6667, 0.8333, 0.4376], ["C", 0.5, 1.0, 0.4376], ["C", 0.6667, 0.3333, 0.4376], ["C", 0.8333, 0.6667, 0.4376], ["C", 0.8333, 0.1667, 0.4376], ["Si", 1.0, 0.5, 0.3945], ["Si", 0.1667, 0.8333, 0.3945], ["Si", 0.0, 0.0, 0.3945], ["Si", 0.1667, 0.3333, 0.3945], ["Si", 0.3333, 0.6667, 0.3945], ["Si", 0.3333, 0.1667, 0.3945], ["Si", 0.5, 0.5, 0.3945], ["Si", 0.6667, 0.8333, 0.3945], ["Si", 0.5, 1.0, 0.3945], ["Si", 0.6667, 0.3333, 0.3945], ["Si", 0.8333, 0.6667, 0.3945], ["Si", 0.8333, 0.1667, 0.3945], ["C", 0.1667, 0.6667, 0.3802], ["C", 0.3333, 0.0, 0.3802], ["C", 0.1667, 0.1667, 0.3802], ["C", 0.3333, 0.5, 0.3802], ["C", 0.5, 0.8333, 0.3802], ["C", 0.5, 0.3333, 0.3802], ["C", 0.6667, 0.6667, 0.3802], ["C", 0.8333, 0.0, 0.3802], ["C", 0.6667, 0.1667, 0.3802], ["C", 0.8333, 0.5, 0.3802], ["C", 0.0, 0.8333, 0.3802], ["C", 0.0, 0.3333, 0.3802], ["H", 0.1667, 0.6667, 0.3558], ["H", 0.3333, 0.0, 0.3558], ["H", 0.1667, 0.1667, 0.3558], ["H", 0.3333, 0.5, 0.3558], ["H", 0.5, 0.8333, 0.3558], ["H", 0.5, 0.3333, 0.3558], ["H", 0.6667, 0.6667, 0.3558], ["H", 0.8333, 0.0, 0.3558], ["H", 0.6667, 0.1667, 0.3558], ["H", 0.8333, 0.5, 0.3558], ["H", 0.0, 0.8333, 0.3558], ["H", 0.0, 0.3333, 0.3558], ["Si", 0.0003, 0.4974, 0.0001], ["Si", 0.1691, 0.8279, 0.9987], ["Si", 0.0022, 0.9957, 0.998], ["Si", 0.1673, 0.3295, 0.9987], ["Si", 0.3336, 0.6603, 0.998], ["Si", 0.3376, 0.1641, 0.9985], ["Si", 0.4993, 0.4948, 0.0005], ["Si", 0.6675, 0.8319, 0.0079], ["Si", 0.5053, 0.9985, 0.9996], ["Si", 0.6693, 0.329, 0.9997], ["Si", 0.8374, 0.6618, 0.0002], ["Si", 0.8346, 0.1695, 0.9987], ["C", 0.1687, 0.6633, 0.0138], ["C", 0.3352, 0.9967, 0.0132], ["C", 0.1689, 0.1634, 0.0129], ["C", 0.3337, 0.4959, 0.0138], ["C", 0.4989, 0.8286, 0.0144], ["C", 0.5017, 0.3308, 0.0142], ["C", 0.668, 0.6638, 0.014], ["C", 0.8357, 0.0006, 0.0134], ["C", 0.669, 0.1635, 0.0146], ["C", 0.8349, 0.4965, 0.0149], ["C", 0.0033, 0.8312, 0.0135], ["C", 0.0019, 0.3316, 0.0139], ["Si", 0.1667, 0.6658, 0.0568], ["Si", 0.3333, 0.9997, 0.0565], ["Si", 0.1676, 0.1659, 0.0563], ["Si", 0.3324, 0.4985, 0.0568], ["Si", 0.4988, 0.8323, 0.0578], ["Si", 0.4995, 0.3322, 0.057], ["Si", 0.6666, 0.6656, 0.058], ["Si", 0.8341, 0.0011, 0.0576], ["Si", 0.6674, 0.1666, 0.0571], ["Si", 0.8341, 0.4993, 0.0573], ["Si", 0.0017, 0.8333, 0.0567], ["Si", 0.0001, 0.3333, 0.0568], ["C", 0.1667, 0.5, 0.0715], ["C", 0.3333, 0.8333, 0.0715], ["C", 0.1667, 1.0, 0.0715], ["C", 0.3333, 0.3333, 0.0715], ["C", 0.5, 0.6667, 0.0715], ["C", 0.5, 0.1667, 0.0715], ["C", 0.6667, 0.5, 0.0715], ["C", 0.8333, 0.8333, 0.0715], ["C", 0.6667, 1.0, 0.0715], ["C", 0.8333, 0.3333, 0.0715], ["C", 0.0, 0.6667, 0.0715], ["C", 0.0, 0.1667, 0.0715], ["Si", 0.1667, 0.5, 0.1146], ["Si", 0.3333, 0.8333, 0.1146], ["Si", 0.1667, 1.0, 0.1146], ["Si", 0.3333, 0.3333, 0.1146], ["Si", 0.5, 0.6667, 0.1146], ["Si", 0.5, 0.1667, 0.1146], ["Si", 0.6667, 0.5, 0.1146], ["Si", 0.8333, 0.8333, 0.1146], ["Si", 0.6667, 1.0, 0.1146], ["Si", 0.8333, 0.3333, 0.1146], ["Si", 0.0, 0.6667, 0.1146], ["Si", 0.0, 0.1667, 0.1146], ["C", 0.1667, 0.6667, 0.129], ["C", 0.3333, 0.0, 0.129], ["C", 0.1667, 0.1667, 0.129], ["C", 0.3333, 0.5, 0.129], ["C", 0.5, 0.8333, 0.129], ["C", 0.5, 0.3333, 0.129], ["C", 0.6667, 0.6667, 0.129], ["C", 0.8333, 0.0, 0.129], ["C", 0.6667, 0.1667, 0.129], ["C", 0.8333, 0.5, 0.129], ["C", 0.0, 0.8333, 0.129], ["C", 0.0, 0.3333, 0.129], ["Si", 0.1667, 0.6667, 0.1719], ["Si", 0.3333, 0.0, 0.1719], ["Si", 0.1667, 0.1667, 0.1719], ["Si", 0.3333, 0.5, 0.1719], ["Si", 0.5, 0.8333, 0.1719], ["Si", 0.5, 0.3333, 0.1719], ["Si", 0.6667, 0.6667, 0.1719], ["Si", 0.8333, 0.0, 0.1719], ["Si", 0.6667, 0.1667, 0.1719], ["Si", 0.8333, 0.5, 0.1719], ["Si", 0.0, 0.8333, 0.1719], ["Si", 0.0, 0.3333, 0.1719], ["C", 1.0, 0.5, 0.1861], ["C", 0.1667, 0.8333, 0.1861], ["C", 0.0, 0.0, 0.1861], ["C", 0.1667, 0.3333, 0.1861], ["C", 0.3333, 0.6667, 0.1861], ["C", 0.3333, 0.1667, 0.1861], ["C", 0.5, 0.5, 0.1861], ["C", 0.6667, 0.8333, 0.1861], ["C", 0.5, 1.0, 0.1861], ["C", 0.6667, 0.3333, 0.1861], ["C", 0.8333, 0.6667, 0.1861], ["C", 0.8333, 0.1667, 0.1861], ["Si", 1.0, 0.5, 0.2292], ["Si", 0.1667, 0.8333, 0.2292], ["Si", 0.0, 0.0, 0.2292], ["Si", 0.1667, 0.3333, 0.2292], ["Si", 0.3333, 0.6667, 0.2292], ["Si", 0.3333, 0.1667, 0.2292], ["Si", 0.5, 0.5, 0.2292], ["Si", 0.6667, 0.8333, 0.2292], ["Si", 0.5, 1.0, 0.2292], ["Si", 0.6667, 0.3333, 0.2292], ["Si", 0.8333, 0.6667, 0.2292], ["Si", 0.8333, 0.1667, 0.2292], ["C", 0.1667, 0.6667, 0.2436], ["C", 0.3333, 0.0, 0.2436], ["C", 0.1667, 0.1667, 0.2436], ["C", 0.3333, 0.5, 0.2436], ["C", 0.5, 0.8333, 0.2436], ["C", 0.5, 0.3333, 0.2436], ["C", 0.6667, 0.6667, 0.2436], ["C", 0.8333, 0.0, 0.2436], ["C", 0.6667, 0.1667, 0.2436], ["C", 0.8333, 0.5, 0.2436], ["C", 0.0, 0.8333, 0.2436], ["C", 0.0, 0.3333, 0.2436], ["H", 0.1667, 0.6667, 0.2679], ["H", 0.3333, 0.0, 0.2679], ["H", 0.1667, 0.1667, 0.2679], ["H", 0.3333, 0.5, 0.2679], ["H", 0.5, 0.8333, 0.2679], ["H", 0.5, 0.3333, 0.2679], ["H", 0.6667, 0.6667, 0.2679], ["H", 0.8333, 0.0, 0.2679], ["H", 0.6667, 0.1667, 0.2679], ["H", 0.8333, 0.5, 0.2679], ["H", 0.0, 0.8333, 0.2679], ["H", 0.0, 0.3333, 0.2679], ["O", 0.9067, 0.6293, 0.7165], ["Y", 0.6595, 0.5253, 0.6922], ["Hf", 0.5328, 0.3481, 0.9351], ["Hf", 0.1666, 0.6423, 0.9332], ["Hf", 0.9873, 0.8077, 0.6925], ["Hf", 0.6684, 0.8737, 0.8808], ["N", 0.9865, 0.9946, 0.9595], ["Hf", 0.4385, 0.2921, 0.7489], ["O", 0.1757, 0.8164, 0.9608], ["O", 0.6034, 0.5682, 0.803], ["O", 0.8121, 0.8416, 0.778], ["Hf", 0.0094, 0.3693, 0.6903], ["Y", 0.3673, 0.9891, 0.9323], ["O", 0.7176, 0.4688, 0.9109], ["O", 0.5226, 0.7667, 0.8427], ["N", 0.8293, 0.1726, 0.6642], ["N", 0.8276, 0.8924, 0.8406], ["O", 0.2381, 0.5507, 0.7801], ["N", 0.1825, 0.5146, 0.7177], ["O", 0.1586, 0.3204, 0.9613], ["Hf", 0.8379, 0.4769, 0.751], ["O", 0.5013, 0.4926, 0.9628], ["N", 0.4992, 0.1607, 0.7206], ["N", 0.0901, 0.9661, 0.7901], ["O", 0.6714, 0.0331, 0.7165], ["N", 0.1703, 0.3465, 0.6641], ["N", 0.0047, 0.171, 0.7175], ["O", 0.7584, 0.0649, 0.7782], ["N", 0.0099, 0.5188, 0.9], ["O", 0.3174, 0.1492, 0.6622], ["Hf", 0.9958, 0.9995, 0.7526], ["O", 0.8322, 0.6781, 0.6603], ["O", 0.6621, 0.3492, 0.6611], ["Hf", 0.8273, 0.3789, 0.9272], ["O", 0.8324, 0.6551, 0.9641], ["O", 0.9948, 0.4991, 0.6604], ["Hf", 0.5986, 0.1409, 0.8665], ["O", 0.5403, 0.6422, 0.7162], ["N", 0.2131, 0.0904, 0.8481], ["N", 0.6224, 0.728, 0.912], ["O", 0.5123, 0.9884, 0.9634], ["O", 0.5186, 0.9343, 0.8903], ["O", 0.8212, 0.3325, 0.7153], ["Hf", 0.3545, 0.5402, 0.6906], ["O", 0.2194, 0.8044, 0.8999], ["Hf", 0.6153, 0.1068, 0.7557], ["Hf", 0.9881, 0.6731, 0.8744], ["O", 0.9895, 0.9943, 0.6629], ["N", 0.2365, 0.6005, 0.8367], ["Hf", 0.3316, 0.7827, 0.8635], ["O", 0.3347, 0.3842, 0.7775], ["O", 0.845, 0.8522, 0.7183], ["N", 0.5643, 0.2942, 0.8463], ["O", 0.4915, 0.5005, 0.6602], ["O", 0.3666, 0.1647, 0.7877], ["O", 0.1942, 0.767, 0.7777], ["Hf", 0.9249, 0.7874, 0.8131], ["O", 0.4092, 0.9704, 0.8406], ["O", 0.293, 0.6014, 0.8985], ["Hf", 0.328, 0.9847, 0.6962], ["O", 0.3559, 0.167, 0.9609], ["Y", 0.8446, 0.7967, 0.9302], ["Hf", 0.0145, 0.0368, 0.8678], ["N", 0.3346, 0.6534, 0.9593], ["Hf", 0.2752, 0.9534, 0.8054], ["Hf", 0.6406, 0.6662, 0.7577], ["Hf", 0.3848, 0.2761, 0.8682], ["Hf", 0.3444, 0.7456, 0.7555], ["Hf", 0.6608, 0.1898, 0.6872], ["O", 0.0225, 0.2022, 0.8362], ["O", 0.7624, 0.2235, 0.896], ["Hf", 0.695, 0.4528, 0.8175], ["O", 0.0002, 0.4996, 0.9622], ["N", 0.3205, 0.3393, 0.7188], ["Hf", 0.1651, 0.37, 0.7508], ["O", 0.0474, 0.1886, 0.7787], ["O", 0.4632, 0.1761, 0.9019], ["O", 0.9742, 0.3957, 0.7722], ["O", 0.8147, 0.6093, 0.8475], ["O", 0.6791, 0.8489, 0.6614], ["N", 0.6727, 0.3229, 0.9618], ["N", 0.8867, 0.601, 0.7889], ["Hf", 0.2098, 0.205, 0.8097], ["O", 0.9867, 0.8461, 0.8907], ["O", 0.4924, 0.0207, 0.6618], ["Hf", 0.6786, 0.8953, 0.8097], ["Hf", 0.4296, 0.581, 0.9272], ["O", 0.1591, 0.841, 0.6628], ["Hf", 0.8924, 0.2331, 0.8072], ["Hf", 0.1754, 0.1831, 0.6909], ["O", 0.9312, 0.4077, 0.8322], ["Hf", 0.9978, 0.1591, 0.9368], ["O", 0.8566, 0.0016, 0.903], ["O", 0.348, 0.8363, 0.7163], ["O", 0.4489, 0.957, 0.7767], ["Y", 0.1177, 0.4089, 0.8684], ["O", 0.3436, 0.6701, 0.6601], ["O", 0.6888, 0.2931, 0.78], ["Hf", 0.081, 0.5854, 0.8053], ["O", 0.7118, 0.0846, 0.8349], ["N", 0.6371, 0.4718, 0.7433], ["N", 0.3233, 0.3866, 0.8394], ["N", 0.1478, 0.9882, 0.717], ["Hf", 0.393, 0.5672, 0.8136], ["N", 0.106, 0.7675, 0.8353], ["O", 0.4109, 0.4028, 0.906], ["Hf", 0.8077, 0.9976, 0.6919], ["N", 0.5188, 0.7418, 0.7778], ["O", 0.1104, 0.2208, 0.8956], ["O", 0.8496, 0.1837, 0.961]]}, "definitions": "The barrier for holes is the channel's valence edge less the insulator's, and that for electrons is the insulator's conduction edge less the channel's. By our own rule, the glass's valence edge passes over one filled level for every 20 anions, which in oxides usually puts it 0.2 to 0.7 eV under the highest, and with nitrogen can put it further. Its conduction edge passes over up to as many empty levels that are spread over fewer than ten atoms.", "run_times": ["r²SCAN and HSE06 on the channel's crystal (8 atoms): 8 s on 16 vCPUs (Intel Xeon).", "melt, quench and vibrations of the glass with PET-MAD, 6 runs (105 atoms): 1,625 to 1,738 s each on 4 vCPUs (AMD EPYC).", "r²SCAN relaxation of the glass in the DFT code, 6 runs (105 atoms): 248 to 1,075 s each on 16 vCPUs (AMD EPYC, Intel Xeon).", "levels of the glass in the DFT code, once with HSE06 and twice with dielectric-dependent PBE0, 6 runs (105 atoms): 567 to 941 s each on 16 vCPUs (AMD EPYC).", "melt and quench of the insulator on the channel with PET-MAD, 10 runs (278 atoms): 1,010 to 2,193 s each on 16 vCPUs (AMD EPYC, Intel Xeon).", "r²SCAN relaxation of the stack in the DFT code, 10 runs (374 atoms): 303 to 658 s each on 16 vCPUs (AMD EPYC, Intel Xeon)."]}